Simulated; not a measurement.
{"formula": "LuFe4Ge2", "space_group": "P4_2/mnm", "property": "magnetic moments under pressure", "method": {"name": "r²SCAN, from cells of slightly less and more volume with the shape and atoms relaxed, at 0 K", "program": "dft", "known_error": "In our tests of r²SCAN on three strongly magnetic metals, the net moment's fall with pressure was within 12% of the measured one in two of them, but three times too small in YFe₂, and in 29 crystals whose d ln m/d ln V was 1 or more, another meta-GGA found no magnetic order in half, and typically differed by a factor of two in the rest."}, "notes": ["The remaining notes are on the crystal's structure and ground state.", "r²SCAN puts the magnetic metals Cr, Fe and Co too low in energy beside many of their compounds, so one that has been made can seem unstable, most of all where that element is among its competing phases.", "r²SCAN can give a metal moments that are too large, or that the real one lacks, and can choose the wrong order."], "caution": "The crystal's structure or ground state is in some doubt; see the notes after the results.", "values": {"log_moment_slope_with_log_volume": 0.72, "hydrostatic_bulk_modulus_GPa": 124}, "measured": ["The measured bulk modulus is about 160 GPa, by high-pressure x-ray diffraction, on a powder (quoted by Ajeesh et al., arXiv:2007.02129, 2020).", "A bulk modulus that is fitted to volumes under pressure depends on how fast the fit lets it rise with pressure, and can be off by several per cent. At room temperature it also tends to lie below its value at 0 K.", "Measured: bulk modulus 160 GPa (ZrFe4Si2-type, high-pressure powder x-ray diffraction)."], "structure": {"cell": {"a": 7.677, "c": 3.519}, "sites": [["Lu", "2a", 0, 0, 0], ["Fe", "8i", 0.1536, 0.5777, 0], ["Ge", "4f", 0.2852, 0.2852, 0]], "relaxed_in": "r²SCAN", "starting_structure": "a calculated one from the Materials Project"}, "ground_state": {"method": "r²SCAN", "program": "dft", "energy_above_hull_meV_per_atom": 58, "magnetic_order": "ferromagnetic"}, "notes_on_the_results": {"notes": ["With 2% less and more volume (steps of 0.02 in ln V), and the shape and atoms relaxed, in the same magnetic order, the pressure changes by +2.58 and −2.39 GPa, which is a bulk modulus of 124 GPa. Each 1% of volume changes a by 0.55% and c by −0.10%.", "The integral of the spin density's size, which is 1.69 μB per atom, changes by −1.40% when squeezed and by +1.46% when stretched, so d ln m/d ln V is 0.72. The net moment changes by −0.153 and +0.159 μB per formula unit.", "The remaining notes are on the crystal's structure and ground state.", "Another structure of this formula, one from the Materials Project in space group Pnnm, lies 30 meV per atom below the crystal."]}, "run_times": {"this_property": ["r²SCAN relaxation in a fixed cell, 7 runs (14 atoms, 448 k-points, spin-polarised): from 20 s (1 step) to 81 s (3 steps) on 16 vCPUs, summing to 5.2 min."]}}